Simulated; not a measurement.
{"formula": "SrHfTe3", "space_group": "C2/m", "property": "electric field gradients and quadrupole couplings", "method": {"name": "r²SCAN+rVV10", "program": "dft", "known_error": "In our tests on 74 crystals, 83 quadrupole couplings of various elements lay typically 10% from the measured ones, and within 25% four times in five, though small ones can be far off."}, "notes": ["The gradients are for atoms at rest. Vzz is the tensor's principal value of largest size. A coupling is the size of eQVzz/h, for the isotope's tabulated quadrupole moment Q (Stone, IAEA, INDC(NDS)-0833, 2021). A site's number counts its element's sites in the structure's order.", "Spin–orbit coupling is left out, which can move the gradients at and beside Hf and Te. In our tests it moved some heavy elements' by next to nothing, and Bi's in Bi₂Se₃ by over half.", "The remaining notes are on the crystal's structure and ground state.", "Without spin–orbit coupling, a narrow gap in r²SCAN+rVV10 of a compound of Sb, Te, Hg or Tl can be too wide as well as too narrow.", "With spin–orbit coupling a gap in r²SCAN+rVV10 is usually too narrow, so it needn't be nearer the real one than the gap without."], "caution": "Some of these results are doubtful; see the notes after them.", "values": {"sites": {"Sr1": {"Vzz_1e21_V_per_m2": 1.08, "asymmetry": 0.25, "isotope": "87Sr", "quadrupole_coupling_size_MHz": 7.97, "highest_NQR_line_MHz": 1.32}, "Sr2": {"Vzz_1e21_V_per_m2": -2.11, "asymmetry": 0.73, "isotope": "87Sr", "quadrupole_coupling_size_MHz": 15.6, "highest_NQR_line_MHz": 2.48}, "Hf": {"Vzz_1e21_V_per_m2": -4.89, "asymmetry": 0.64, "Vzz_axis": "at 44° to its shortest bond (to Te)", "isotope": "177Hf", "quadrupole_coupling_size_MHz": 399, "highest_NQR_line_MHz": 81.7}, "Te1": {"Vzz_1e21_V_per_m2": -5.88, "asymmetry": 0.8}, "Te2": {"Vzz_1e21_V_per_m2": -5.11, "asymmetry": 0.92}}}, "structure": {"cell": {"a": 7.534, "b": 12.743, "c": 8.12, "beta": 111.05}, "sites": [["Sr", "2a", 0, 0, 0], ["Sr", "2d", 0, 0.5, 0.5], ["Hf", "4g", 0, 0.3341, 0], ["Te", "4i", 0.2754, 0, 0.7741], ["Te", "8j", 0.2232, 0.3124, 0.7745]], "relaxed_in": "r²SCAN+rVV10", "starting_structure": "a calculated one from the Alexandria database"}, "ground_state": {"method": "r²SCAN+rVV10", "program": "dft", "energy_above_hull_meV_per_atom": 97, "magnetic_order": "none"}, "notes_on_the_results": {"notes": ["Where the asymmetry is near 1, Vzz's sign and axis say little.", "The remaining notes are on the crystal's structure and ground state.", "Another structure of this formula, one built by analogy with a form of SrHfS₃, in space group Pnma, lies 22 meV per atom below the crystal."]}, "run_times": {"this_property": ["r²SCAN+rVV10 single point with electric field gradients (10 atoms, 5×5×5 k-mesh): 10 s on 16 vCPUs (AMD EPYC)."]}}